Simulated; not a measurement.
{"formula": "Nb2MoO8", "space_group": "P1", "property": "large polarons", "method": {"name": "r²SCAN, by Fröhlich's model and Feynman's solution of it, from the band masses, the Born charges and the vibrations at Γ", "program": "dft", "known_error": "In our tests on six simple semiconductors and halides, the electrons' coupling lay within 20% of the value that follows from measurements in five (listed by Devreese, arXiv:cond-mat/0004497) and was half of it in CuCl (whose measured phonon we took from memory), and holes, edges of d or f bands and compounds of Pb, Bi or Po weren't tested."}, "notes": ["Masses are in electron masses, at the polar phonons' energy from each band edge, and α is the Fröhlich coupling. The model leaves out short-range forces, which can trap a carrier whatever its α.", "Here k is in the reciprocal vectors of the cell that is given.", "The remaining notes are on the crystal's structure and ground state.", "The gap in r²SCAN is typically 20 to 30% too narrow, by our tests."], "structure": {"cell": {"a": 3.855, "b": 3.982, "c": 10.274, "alpha": 89.59, "beta": 79.19, "gamma": 89.85}, "sites": [["Nb", "1a", 0, 0, 0], ["Nb", "1a", 0.3686, 0.1323, 0.2625], ["Mo", "1a", 0.2764, 0.1532, 0.6317], ["O", "1a", 0.1059, 0.0658, 0.8135], ["O", "1a", 0.238, 0.5828, 0.6315], ["O", "1a", 0.2877, 0.0742, 0.4492], ["O", "1a", 0.3681, 0.5784, 0.2603], ["O", "1a", 0.4761, 0.0607, 0.0486], ["O", "1a", 0.7226, 0.0939, 0.6315], ["O", "1a", 0.8936, 0.072, 0.2135], ["O", "1a", 0.9983, 0.5542, 0.0014]], "relaxed_in": "r²SCAN", "starting_structure": "a calculated one from the Alexandria database"}, "values": {"electron_frohlich_coupling": 2.36, "electron_polaron_binding_meV": 210, "electron_polaron_mass_m_e": 2.6, "hole_frohlich_coupling": null, "hole_polaron_binding_meV": null, "hole_polaron_mass_m_e": null, "mean_longitudinal_polar_phonon_meV": 86}, "ground_state": {"method": "r²SCAN", "program": "dft", "energy_above_hull_meV_per_atom": 14, "magnetic_order": "none"}, "notes_on_the_results": {"notes": ["ε∞ is 4.87 and ε₀ is 22.6, and 1/ε∞ − 1/ε₀, as a mean over directions, is 0.157. The longitudinal polar modes that screen most lie between 43 and 122 meV.", "Electrons, at the zone-boundary point k = (0, 0, 0.5): the conductivity mass is 1.6, and α uses ⟨√m⟩² = 1.4. Summed over the polar modes, α is 2.36, and with a mean phonon of 86 meV the length √(ħ/2mω) is 5.7 Å. That is only a few atomic spacings, so the model's values are rough, and the carrier may well trap itself and hop. The polaron is bound by 210 meV, and its mass is 2.6.", "Holes, at the zone-boundary point k = (0.5, 0.5, 0): the conductivity mass is 2.4, and α uses ⟨√m⟩² = 3.1. Summed over the polar modes, α is 3.61, and with a mean phonon of 87 meV the length √(ħ/2mω) is 3.7 Å. The polaron is bound by 329 meV, and its mass is 7.8. With the band's anisotropy, the coupling adds to the polaron's mass, to first order, as α = 5.06 would in a round band. By direction and band, the masses run from about 1.1 to 38 or more, so one mass stands for them only roughly. So heavy a carrier, with so short a length, may really be a small polaron, which this model doesn't describe. The band is no ellipsoid, and by a rough estimate its warping could change the polaron's mass by over a fifth. None of these numbers for the holes counts as a value, since in some directions their band turns back short of the energy at which its mass is fitted, so that the fitted masses jump from one direction to the next, and since in r²SCAN another valley, or a flat stretch of the band, lies within 0.05 eV of their edge, and the model leaves that out.", "Each band within 0.12 eV of an edge is calculated out to 0.4 Å⁻¹ from it, and interpolated smoothly between the calculated directions. The conductivity mass is from the carriers' mean squared speed in those bands, by Boltzmann's weights. Their kT is set to two fifths of the phonons' energy, so that a parabolic band's current would be carried at that energy.", "For the coupling and the range of masses, a band is taken as a parabola in each direction, which understates α and the polaron's mass where it flattens further out. Where it doesn't reach the phonons' energy, the parabola is fitted where it comes nearest to that, and is rough. In the coupling, a split-off band counts by its Boltzmann factor at 300 K, or is left out if it's over 0.04 eV away and flat in some direction. A polaron's mass is the conductivity mass times the factor that Feynman's whole solution gives for the ellipsoid that best fits its band."]}, "run_times": {"this_property": ["r²SCAN DFPT Γ-point phonons, permittivity and Born charges with their ground state (11 atoms, 112 k-points, further k-points of its own for the field's response): 43 s on 16 vCPUs (AMD EPYC).", "r²SCAN single point with band energies, 2 runs (11 atoms, 60 k-points, bands at 189 k-points): 8 to 10 s each on 16 vCPUs (AMD EPYC).", "Together these used 16 vCPU-minutes."]}}